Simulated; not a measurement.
{"formula": "MgZn4S5", "space_group": "P3m1", "property": "point defect", "of": {"defect": "S on Zn's site", "site": ["Zn", "1a", 0, 0, 0.7991]}, "method": {"name": "r²SCAN supercell at one k-point, searched from several starting structures in PBEsol, corrected for its size, and set against HSE06's band edges", "program": "VASP 6.6.1, with our DFT code for the band edges and the permittivity, and pydefect 0.10.1 for the correction", "known_error": "This sort of defect wasn't checked systematically, but donors' levels deeper than 0.1 eV were 0.4 eV from measured ones on average, and anion vacancies' 0.6 eV; formation energies were 0.5 eV off for Schottky and Frenkel pairs, nearly all in halides, and a like calculation of neutral oxygen vacancies was 0.8 eV off."}, "notes": ["Only the nearest neighbours are listed, so longer bonds may be left out.", "The remaining notes are on the crystal's structure and ground state.", "The gap in r²SCAN is typically 20 to 30% too narrow, by our tests."], "caution": "Some of these results are doubtful; see the notes after them.", "values": {"stable_charges": null, "transition_levels": null, "formation_energy_with_fermi_level_at_valence_band_top_eV": null, "formation_energy_with_fermi_level_in_mid_gap_eV": null}, "structure": {"cell": {"a": 3.844, "c": 31.549}, "sites": [["Mg", "1a", 0, 0, 0], ["Mg", "1a", 0, 0, 0.2048], ["Zn", "1a", 0, 0, 0.4055], ["Zn", "1a", 0, 0, 0.6023], ["Zn", "1a", 0, 0, 0.7991], ["Zn", "1b", "1/3", "2/3", 0.1022], ["Zn", "1b", "1/3", "2/3", 0.3071], ["Zn", "1b", "1/3", "2/3", 0.5039], ["Zn", "1b", "1/3", "2/3", 0.7007], ["Zn", "1b", "1/3", "2/3", 0.8974], ["S", "1a", 0, 0, 0.1269], ["S", "1a", 0, 0, 0.3313], ["S", "1a", 0, 0, 0.5281], ["S", "1a", 0, 0, 0.725], ["S", "1a", 0, 0, 0.9221], ["S", "1b", "1/3", "2/3", 0.0283], ["S", "1b", "1/3", "2/3", 0.2331], ["S", "1b", "1/3", "2/3", 0.4297], ["S", "1b", "1/3", "2/3", 0.6266], ["S", "1b", "1/3", "2/3", 0.8233]], "relaxed_in": "r²SCAN", "starting_structure": "a calculated one from the Alexandria database"}, "ground_state": {"method": "r²SCAN", "program": "our DFT code", "energy_above_hull_meV_per_atom": 18, "magnetic_order": "none"}, "notes_on_the_results": {"notes": ["Charges from +4 to −2 were calculated, in a supercell of 180 atoms whose images lie 11.5 Å apart. There, at one mean-value k-point, away from Γ, VASP relaxed 30 defect structures with PBEsol, and then, with r²SCAN, the best at each charge that the defect held. A relaxation stops, often at its first step in the second functional, once it is predicted to gain under 4 meV more in the first or 8 meV in the second, and that gain is counted. One that runs out of steps may have up to 50 meV left. The size correction (after Kumagai and Oba) uses a static permittivity of 8.0 to 8.2 by axis. Of three sites it is on the one that is lowest at a charge of +4, by 0.04 and 0.15 eV in PBEsol. Its other charges were started only there, and on another site its levels may differ. Of the eight sites that Zn has, only three were calculated.", "The band edges are HSE06's, by our DFT code, 3.5 eV apart. Aligned by the mean electrostatic potential, HSE06's valence-band top lies 0.46 eV below r²SCAN's, and its conduction-band bottom 0.18 eV above r²SCAN's, whose gap is 2.81 eV with the supercell's settings. Unless it is said below, a deep level stays put while those edges move, so its depth changes by that edge's shift.", "The defect's levels aren't settled, since at a charge of +2 a run didn't finish or didn't settle.", "The study goes on without counting those runs of the defect, so none of the numbers below is settled. As the Fermi level rises through the gap, the defect's charge goes from +2 to +1, then 0, then −1, then −2. (+2/+1) lies 0.33 eV above the valence-band top and 3.12 eV below the conduction-band bottom. (+1/0) lies 0.83 eV above the valence-band top and 2.62 eV below the conduction-band bottom. (0/−1) lies 2.06 eV above the valence-band top and 1.39 eV below the conduction-band bottom. (−1/−2) lies 2.15 eV above the valence-band top and 1.30 eV below the conduction-band bottom.", "At a charge of +2, it has 2 S at 2.10 Å, where Zn had 4 S at 2.35 Å (of which 2 S are now 2.69 to 2.76 Å away). At a charge of +1, with one unpaired electron and 70% of the atoms' spin on two S, it has 2 S at 2.15 Å, where Zn had 4 S at 2.35 Å (of which 2 S are now 2.73 to 2.94 Å away), and lies 0.5 Å off the site. At a charge of 0, it has 3 S at 2.20 to 2.41 Å, where Zn had 4 S at 2.35 Å (of which 1 S is now 3.23 Å away), and lies 0.8 Å off the site. At a charge of −1, with one unpaired electron and 55% of the atoms' spin on one S, it has 2 S at 2.14 to 2.52 Å, where Zn had 4 S at 2.35 Å (of which 2 S are now 2.92 to 3.26 Å away), and lies 1.1 Å off the site. At a charge of −2, it has 1 S at 2.09 Å and 1 Zn at 2.26 Å, where Zn had 4 S at 2.35 Å (of which 3 S are now 2.78 to 3.42 Å away), and lies 1.6 Å off the site, and one S atom has moved 0.9 Å away from the defect's site.", "Formation energy, not settled: 2.23 eV with the Fermi level in mid-gap (1.06 eV at the valence-band top and −0.47 eV at the conduction-band bottom), under the conditions of growth that favour the defect most, with chemical potentials, counted from the elements at 0 K, of 0.00 eV for S and −1.96 eV for Zn, in equilibrium with elemental S and solid ZnS from the Materials Project. Under the conditions that favour it least, it costs 3.93 eV more. Where the energy is below zero, the defect would form until it had moved the Fermi level. These energies put the crystal 18 meV per atom above its competing phases of other formulas, which is within the functional's error, so it is taken as level with them, which narrows the chemical potentials' range or fixes them.", "At a charge of −1 the defect can capture a hole from the valence-band top, which frees 2.06 eV. Its luminescence isn't settled, since its levels aren't, so these numbers are only for information. The atoms then move, by 5.9 amu^½ Å in mass-weighted distance, and give 1.02 eV to phonons, so the emission peaks at 1.04 eV. Of that relaxation, 0.03 eV is the correction for the cell's size, mostly for the ions' polarisation beyond it. The motion and its forces are only those within the cell. By the forces that set off that motion, the phonons' mean energy is 22 meV, and so the Huang–Rhys factor is 46. That makes the band 0.35 eV wide at half its height in the cold, and 0.56 eV at 300 K. The two states' parabolas cross 0.27 eV up, which is the classical barrier to capture without light. Any error in HSE06's gap passes into these energies.", "At a charge of +2 at least one starting structure didn't settle, or rearranged the whole cell, and is left out."]}, "run_times": {"this_property": ["Our DFT code, r²SCAN single point (20 atoms, 36 k-points): 17 s on 4 vCPUs (AMD EPYC).", "Our DFT code, HSE06 single point (20 atoms, 36 k-points): 94 s on 16 vCPUs (AMD EPYC).", "Our DFT code, r²SCAN single point with band energies (20 atoms, 64 k-points, bands at 4 k-points): 37 s on 4 vCPUs (AMD EPYC).", "Our DFT code, r²SCAN DFPT Γ-point phonons, permittivity and Born charges with their ground state (20 atoms, 49 k-points, further k-points of its own for the field's response): 2.1 min on 16 vCPUs (AMD EPYC).", "pydefect, finite-size charge corrections, 28 runs: 3 to 5 s each on 4 vCPUs (AMD EPYC), summing to 95 s.", "Its runs, timed or not, include those on the perfect crystal, and any on an element, but not those behind its hull of competing phases."]}}